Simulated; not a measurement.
{"formula": "LaPd2Au3", "space_group": "Imm2", "property": "relaxed structure and formation energy", "method": {"name": "r²SCAN", "program": "dft", "known_error": "On alloys and other crystals with few anions or none in our tests, it missed measured formation enthalpies by 0.05 eV per atom and volumes by 1.5% on average. Its competing phases and elements may have used any of our builds. Put on one zero, their energies agreed within 0.13 meV per atom in nine of ten, but about one magnetic run in fifty ended in another state."}, "notes": ["A learned potential took the relaxation's first steps, and DFT finished it. No distortion of lower symmetry was looked for, except any that an order of spins or orbitals brings, so the crystal may be unstable against one.", "The values with spin–orbit coupling rest on a further run, with no atom moved. All the others leave it out.", "The hull is built from a list of measured and predicted phases of these elements, in the same method. Most of those were relaxed by a learned potential and then loosely by DFT, which in a few left the potential's cell as it was.", "In our tests the cohesive energies of 22 transition metals missed by 0.4 eV per atom on average, and a compound carries its elements' errors in proportion.", "The states at the Fermi level are averaged over about 0.1 eV.", "A label such as Au1 counts that element's sites, in the structure's order.", "The formation energy is relative to double hcp La, fcc Pd (ferromagnetic in r²SCAN, unlike the real metal; the moments lower that metal by about 10 meV per Pd atom) and fcc Au."], "structure": {"cell": {"a": 5.442, "b": 5.542, "c": 7.691}, "sites": [["La", "2a", 0, 0, 0], ["Pd", "4d", 0, 0.2493, 0.3712], ["Au", "2b", 0, 0.5, 0.7461], ["Au", "4c", 0.2491, 0, 0.6196]], "relaxed_in": "r²SCAN", "before_relaxation": {"source": "a guess, made by putting other elements into another crystal's structure, and relaxing or resizing it with learned potentials", "space_group": "Imm2", "cell": {"a": 5.483, "b": 5.55, "c": 7.718}, "sites": [["La", "2a", 0, 0, 0], ["Pd", "4d", 0, 0.2496, 0.3699], ["Au", "2b", 0, 0.5, 0.7455], ["Au", "4c", 0.249, 0, 0.6192]]}}, "values": {"formation_energy_eV_per_atom": -0.694, "energy_above_hull_meV_per_atom": 0, "cohesive_energy_eV_per_atom": 4.43, "band_gap_eV": 0.0, "states_at_fermi_level_per_eV_per_atom": 0.17, "unenhanced_sommerfeld_coefficient_mJ_per_K2_per_mol_of_atoms": 0.39, "density_g_per_cm3": 13.5, "volume_Å3_per_atom": 19.33, "magnetic_order": "none", "formation_energy_with_spin_orbit_eV_per_atom": -0.694, "band_gap_with_spin_orbit_eV": 0.0, "states_at_fermi_level_with_spin_orbit_per_eV_per_atom": 0.16, "dimensions_of_bonding": 3, "is_polar": true, "nearest_neighbours_Å": {"Au–Au": 2.71, "Pd–Au": 2.72, "La–Pd": 3.17}, "neighbours": {"La": "6 Pd (2 at 3.17 and 4 at 3.21 Å) and 10 Au (6 at 3.22, 2 at 3.31 and 2 at 3.39 Å)", "Pd": "7 Au (2 at 2.72, 2 at 2.75 and 3 at 3.20 Å), 2 Pd at 2.76 and 2.78 Å and 3 La (1 at 3.17 and 2 at 3.21 Å) [icosahedron]", "Au1": "6 Au (2 at 3.18 and 4 at 3.23 Å), 6 Pd at 3.20 Å and 4 La (2 at 3.31 and 2 at 3.39 Å)", "Au2": "5 Au (2 at 2.71 to 2.73 and 3 at 3.18 to 3.23 Å), 4 Pd (2 at 2.72 and 2 at 2.75 Å) and 3 La at 3.22 Å [icosahedron]"}, "lowest_mixture_of_other_formulas": [{"formula": "La2Pd5Au5", "space_group": "Pmmm", "share_of_atoms": 0.629, "formation_energy_eV_per_atom": -0.656, "structure_is_from": "OQMD"}, {"formula": "LaPd2Au4", "space_group": "I4/mmm", "share_of_atoms": 0.249, "formation_energy_eV_per_atom": -0.561, "structure_is_from": "Alexandria"}, {"formula": "La14Au51", "space_group": "P-6", "share_of_atoms": 0.122, "formation_energy_eV_per_atom": -0.712, "structure_is_from": "the Materials Project"}], "energy_above_that_mixture_meV_per_atom": -54}, "notes_on_the_results": {"notes": ["Learned potentials relaxed some other structures of this formula and put them higher, and DFT didn't calculate them. The nearest is in space group P6/mmm, and is estimated to lie about 65 meV per atom higher.", "The relaxed crystal is itself among the listed phases, one built by analogy with a form of CePt₂Au₃.", "No lower state came from starting with parallel spins.", "Its electrons could fill whole bands, but these overlap the next by at least 0.74 eV."]}, "run_times": {"relaxation_and_ground_state": ["The learned potential PET-MAD, first guess at the structure, which DFT may not use (6 atoms): 8 s on 4 vCPUs (AMD EPYC).", "r²SCAN single point, 5 runs (6 atoms): from 11 s (72 k-points, spin-polarised) to 25 s (9×9×9 k-mesh) on 4 vCPUs (AMD EPYC), summing to 77 s.", "r²SCAN relaxation (6 atoms, 7×7×7 k-mesh, 5 steps): 25 s on 4 vCPUs (AMD EPYC).", "r²SCAN single point with band energies (6 atoms, 7×7×7 k-mesh, bands at 280 k-points): 34 s on 4 vCPUs (AMD EPYC).", "r²SCAN single point with density of states (6 atoms, 192 k-points, 1,536-point k-mesh for the density of states): 34 s on 4 vCPUs (AMD EPYC).", "r²SCAN+SOC single point with density of states (6 atoms, 192 k-points, 1,536-point k-mesh for the density of states): 33 s on 16 vCPUs (AMD EPYC).", "Together these used 21 vCPU-minutes."]}}